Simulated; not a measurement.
{"formula": "Mg3Ni", "space_group": "P4_2/mnm", "property": "relaxed structure and formation energy", "method": {"name": "r²SCAN", "program": "dft", "known_error": "On alloys and other crystals with few anions or none in our tests, it missed measured formation enthalpies by 0.05 eV per atom and volumes by 1.5% on average. Its competing phases and elements may have used any of our builds. Put on one zero, their energies agreed within 0.13 meV per atom in nine of ten, but about one magnetic run in fifty ended in another state."}, "notes": ["A learned potential took the relaxation's first steps, and DFT finished it. No distortion of lower symmetry was looked for, except any that an order of spins or orbitals brings, so the crystal may be unstable against one.", "The hull is built from a list of measured and predicted phases of these elements, in the same method. Most of those were relaxed by a learned potential and then loosely by DFT, which in a few left the potential's cell as it was.", "In our tests the cohesive energies of 22 transition metals missed by 0.4 eV per atom on average, and a compound carries its elements' errors in proportion.", "The states at the Fermi level are averaged over about 0.1 eV.", "A label such as Mg1 counts that element's sites, in the structure's order.", "The formation energy is relative to hcp Mg and ferromagnetic fcc Ni."], "structure": {"cell": {"a": 6.688, "c": 6.995}, "sites": [["Mg", "4c", 0, 0.5, 0], ["Mg", "8j", 0.1658, 0.1658, 0.2473], ["Ni", "4f", 0.3738, 0.3738, 0]], "relaxed_in": "r²SCAN", "before_relaxation": {"source": "a calculated one from the Alexandria database", "space_group": "P4_2/mnm", "cell": {"a": 6.793, "c": 6.876}, "sites": [["Mg", "4c", 0, 0.5, 0], ["Mg", "8j", 0.1634, 0.1634, 0.2456], ["Ni", "4f", 0.3723, 0.3723, 0]]}}, "values": {"formation_energy_eV_per_atom": -0.056, "energy_above_hull_meV_per_atom": 36, "cohesive_energy_eV_per_atom": 2.5, "band_gap_eV": 0.0, "states_at_fermi_level_per_eV_per_atom": 0.56, "unenhanced_sommerfeld_coefficient_mJ_per_K2_per_mol_of_atoms": 1.31, "density_g_per_cm3": 2.79, "volume_Å3_per_atom": 19.56, "magnetic_order": "none", "dimensions_of_bonding": 3, "is_polar": false, "nearest_neighbours_Å": {"Ni–Ni": 2.39, "Mg–Ni": 2.62}, "neighbours": {"Mg1": "2 Ni at 2.64 Å (180° apart) and 8 Mg (4 at 3.04 and 4 at 3.06 Å)", "Mg2": "3 Ni (1 at 2.62 and 2 at 2.65 Å) and 5 Mg (2 at 3.04, 2 at 3.06 and 1 at 3.14 Å)", "Ni": "1 Ni at 2.39 Å and 8 Mg (2 at 2.62, 2 at 2.64 and 4 at 2.65 Å)"}, "lowest_mixture_of_other_formulas": [{"formula": "Mg2Ni", "space_group": "P6_222", "share_of_atoms": 0.75, "formation_energy_eV_per_atom": -0.123, "structure_is_from": "the Materials Project"}, {"formula": "Mg", "share_of_atoms": 0.25}], "energy_above_that_mixture_meV_per_atom": 36}, "notes_on_the_results": {"notes": ["Another structure of this formula, one built by analogy with a form of Mg₃Pd, in space group P6_3cm, lies 8 meV per atom above the crystal.", "The relaxed crystal is itself among the listed phases, one from Alexandria.", "No lower state came from starting with parallel or opposed spins."]}, "run_times": {"relaxation_and_ground_state": ["The learned potential PET-OMat, first guess at the structure, which DFT may not use (16 atoms): 9 s on 4 vCPUs (Intel Xeon).", "r²SCAN single point, 7 runs (16 atoms): from 10 s (96 k-points, light settings) to 24 s (96 k-points, spin-polarised, light settings) on 4 vCPUs, summing to 2.0 min.", "r²SCAN single point, 5 runs (spin-polarised, light settings): from 11 s (16 atoms, 96 k-points) to 23 s (32 atoms, 4×4×4 k-mesh) on 16 vCPUs (AMD EPYC), summing to 89 s.", "r²SCAN relaxation (16 atoms, 128 k-points, 4 steps): 11 s on 16 vCPUs (AMD EPYC).", "r²SCAN single point with band energies (16 atoms, 150 k-points, bands at 98 k-points): 13 s on 16 vCPUs (AMD EPYC).", "Together these used 39 vCPU-minutes."]}}